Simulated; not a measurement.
{"formula": "Mo3P", "space_group": "I-42m", "property": "Bader charges", "method": {"name": "r²SCAN, with Bader's analysis of the density", "program": "our DFT code", "known_error": "In our tests on over 100 crystals, our DFT code's and VASP's mean charges of an element differed by 0.01 e in the median, and by about 0.3 e at most, in perchlorates, where our DFT code's match a calculation with all the electrons."}, "notes": ["Sites are numbered by element in the order of the structure's list, and are given only where an element's atoms differ by 0.05 e or more.", "A Bader charge is not an oxidation state: in a salt it's usually smaller, and in an alloy it also counts how the atoms share the space.", "Our own script averages the atoms' charges, and gives any maximum of the density on a bond between two like atoms of a non-metal or metalloid to those atoms.", "Electrons between the atoms, as in an electride, count as an atom's unless the density has a maximum there."], "structure": {"cell": {"a": 9.799, "c": 4.817}, "sites": [["Mo", "8f", 0.355, 0, 0], ["Mo", "8i", 0.0923, 0.0923, 0.2334], ["Mo", "8i", 0.2011, 0.2011, 0.7332], ["P", "8g", 0.2916, 0, 0.5]], "relaxed_in": "r²SCAN", "starting_structure": "a measured one from the Crystallography Open Database"}, "values": {"mean_charges_e": {"Mo": 0.41, "P": -1.22}, "charges_of_unlike_sites_e": {"Mo1": 0.52, "Mo2": 0.31, "Mo3": 0.39}, "mean_basin_volumes_Å3": {"Mo": 14.4, "P": 14.6}}, "ground_state": {"method": "r²SCAN", "program": "our DFT code", "energy_above_hull_meV_per_atom": 0, "magnetic_order": "none"}, "run_times": {"this_property": ["Our DFT code, r²SCAN single point with Bader charges (16 atoms, 360 k-points): 66 s on 4 vCPUs (AMD EPYC)."]}}